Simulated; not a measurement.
{"property": "hyperfine couplings of a paramagnetic defect, as ESR and ENDOR would see them", "host": "silicon", "formula": "Si", "defect": "an interstitial C next to an interstitial O", "symbol": "C_i–O_i", "charge": 1, "spin_S": "1/2", "method": "Every coupling is calculated by DFT, and not measured, in the plane-wave PAW program VASP 6.6.1 (a patched build), with the tensors as in Szász, Hornos, Marsman and Gali (Phys. Rev. B 88, 075202). Each is under its method's name: the screened hybrid HSE06; DD-PBE0, an unscreened hybrid with a share of 1/ε∞ = 0.089 of exact exchange (with ε∞ from HSE06 in our DFT code); the meta-GGA r²SCAN; or the GGA PBEsol. With less exact exchange a trapped carrier tends to spread further. The cell has 216 sites, on r²SCAN's lattice from our DFT code, with the Γ point alone, a cutoff of 400 eV and the PAW files C, O and Si_GW. The starting structure and the spin came from an earlier search over sites, shapes and spins, in r²SCAN and HSE06 in our DFT code. HSE06 relaxed it at that spin, aiming at forces under 0.05 eV/Å. Each method was then made self-consistent at that one structure and spin, from HSE06's orbitals. To show the one k-point's error, which is probably smaller in the hybrids, PBEsol was also run on a 2×2×2 Monkhorst–Pack mesh. The contact term includes VASP's perturbative term for the core's polarisation at C and O, which VASP finds with a GGA's potential in every method. It leaves out the frozen core's polarisation at Si. The calculation is scalar-relativistic, with no spin–orbit coupling, and so has no g shift and no orbital term. It has no vibrations either. Nuclear spins, moments and abundances are from EasySpin's table, after Stone (IAEA INDC(NDS)-0658 and 0650).", "lab_check": "For nuclei other than transition-metal guests' own, the method passed its check against 73 measured couplings of 45 centres: HSE06's median error in a coupling's size was 7%, with 65 within 30%. DD-PBE0's was 7%, r²SCAN's 10% and PBEsol's 19%. HSE06's median error in 16 measured quadrupole couplings' sizes was 8%, and 58 of 71 centres had the point group of their source's model. Signs weren't checked, and many of the measured values were read from abstracts or from others' tables. Another 8 measured centres have no finished calculation.", "known_error": "In tests in HSE06 on a few centres, the largest coupling of the atom with the most spin changed by up to 7% in a cell twice as large (5 centres, in SiC, AlN, Si₃N₄ and HfO₂), by up to 3% with a higher cutoff and finer grids (9 centres), and by under 1% when relaxed further (10). In the first two of those tests, weaker couplings changed by up to 11% and 6%. All of those were at the Γ point. For five more centres in smaller cells of InGaZnO₄, In₂O₃ and ZnO, three of them at a mean-value point, the higher cutoff and finer grids changed none by over 4%. In narrower gaps the spin reaches further, and the errors are larger: for Se⁺ in Si, in PBEsol, 512 sites on a mesh changed the nearest Si's coupling by about 20%, and a weaker one by over a factor of two. Each PAW file was tested on a few small radicals or free ions, against all-electron X2C in PySCF in the same functional, with the coupling's operator by our own code. Each isotope below has VASP's error in a for the worst test with s-like spin, and for the worst with pure p or d spin, whose a comes from polarisation alone, where there was such a test. Those errors are percentages of the all-electron HSE06 value, and a positive one lies on the side away from zero. With p or d spin, much of r²SCAN's and PBEsol's difference from HSE06 in a is this error in the core's treatment, so b and the atoms' spins compare the functionals more fairly. The field gradients weren't tested in that way. Quadrupole couplings of B, Zn, Ga, Ge and In may be somewhat off. Searching 61 defects again, with three times the random moves, found a lower state at 7 of their 183 stable charges (4%).", "definitions": "Couplings are for H = S·A·I, with the state's whole spin S, and include the sign of the isotope's magnetic moment. The isotropic part a is the contact term. The axial part b is half of the dipolar principal value of largest size, so an axial tensor has a + 2b along its axis and a − b across it. At g = 2, 28.0 MHz splits a line by 1 mT. Vzz is the electric field gradient's principal value of largest size, and η is |Vxx − Vyy|/|Vzz|. In the methods other than HSE06, b and Vzz are from the principal values whose axes lie nearest to HSE06's. An atom's spin is the net spin, in electrons, of all the space that is nearer to it than to any other atom, so a vacancy's is shared among its neighbours. The parts by angular momentum are those within its PAW sphere, which misses much of a diffuse orbital and can take in some of a neighbour's. Places are in Å from the defect's middle. They and the axes are in the Cartesian frame of the primitive cell below. A small v is a vacancy.", "notes": ["In PBEsol the largest coupling of the atom with the most spin differs between the one k-point and the mesh by 44% of the larger, so the other methods' values may be rough too."], "structure_in_HSE06": {"in_words": "One C lies between the sites, with 3 Si at 1.79 to 1.82 Å. One O lies between the sites, with 3 Si at 1.77 to 1.84 Å. Those two atoms are 2.53 Å apart. Of the host's other atoms, these have drawn apart: Si–Si from 2.36 to 3.23 Å and Si–Si from 2.36 to 3.21 Å.", "atoms_as_element_x_y_z_spin": ["C 0.83 0.83 0.45 0.54", "O -0.83 -0.83 -0.45 0.00", "Si -2.03 -2.03 -0.96 0.00", "Si -0.34 -0.34 1.18 0.01", "Si 0.35 0.35 -1.21 0.01", "Si 2.07 2.07 0.93 0.02", "Si 0.67 3.48 2.16 0.04", "Si 3.49 0.67 2.16 0.04", "Si -3.49 -0.67 -2.16 0.00", "Si -0.66 -3.49 -2.16 0.00"]}, "spin_on_all_atoms_by_element": {"HSE06": {"C": 0.54, "O": 0.0, "Si": 0.46}, "DD-PBE0": {"C": 0.45, "O": 0.0, "Si": 0.55}, "r²SCAN": {"C": 0.51, "O": 0.0, "Si": 0.49}, "PBEsol": {"C": 0.21, "O": 0.0, "Si": 0.78}, "PBEsol on the mesh": {"C": 0.38, "O": 0.0, "Si": 0.62}}, "isotopes": {"¹³C": {"I": "1/2", "γ/2π_MHz/T": 10.708, "natural_abundance_percent": 1.07, "tests_on_radicals": {"with s-like spin": {"all_electron_a_in_HSE06_MHz": 288, "VASP's_error_percent": {"HSE06": 1, "r²SCAN": 9, "PBEsol": 5}}, "with pure p spin": {"all_electron_a_in_HSE06_MHz": 83.2, "VASP's_error_percent": {"HSE06": 5, "r²SCAN": 40, "PBEsol": 19}}, "VASP's_error_in_b_in_HSE06_percent": 3}}, "¹⁷O": {"I": "5/2", "γ/2π_MHz/T": -5.774, "Q_barn": -0.0256, "natural_abundance_percent": 0.038, "tests_on_radicals": {"with s-like spin": {"all_electron_a_in_HSE06_MHz": -275, "VASP's_error_percent": {"HSE06": 3, "r²SCAN": 15, "PBEsol": 6}}, "with pure p spin": {"all_electron_a_in_HSE06_MHz": -58.8, "VASP's_error_percent": {"HSE06": 5, "r²SCAN": 69, "PBEsol": 19}}, "VASP's_error_in_b_in_HSE06_percent": 2}}, "²⁹Si": {"I": "1/2", "γ/2π_MHz/T": -8.465, "natural_abundance_percent": 4.6832, "tests_on_radicals": {"with s-like spin": {"all_electron_a_in_HSE06_MHz": -416, "VASP's_error_percent": {"HSE06": 1, "r²SCAN": -5, "PBEsol": 2}}, "with pure p spin": {"all_electron_a_in_HSE06_MHz": -145, "VASP's_error_percent": {"HSE06": 3, "r²SCAN": -15, "PBEsol": 8}}, "VASP's_error_in_b_in_HSE06_percent": -1}}}, "about_the_shells": "No symmetry was imposed on the runs. The approximate point group has those of the crystal's operations that keep the nearby atoms within 0.07 Å (0.2 Å in a flexible network, if its bonds match), and the main spins and their couplings within 15%, in HSE06 or on a mesh if one was run. Spins and tensors are averaged over it, since the supercell and its k-point often have less symmetry than the defect. Where they split like nuclei by more than that, the group found is too low. A shell is the nuclei of one element that lie about as far from the defect's middle and whose principal values match within about 5% of the largest, by symmetry or by chance. Its values are their mean, and its place, neighbours and axis are those of one of them. Only the defect's own atoms, those with the most spin and the most strongly coupled are given, and none that lies nearly as close to the defect's image in the next cell. The values are for one frozen structure, whose spin can be gathered on fewer atoms than ESR finds. A real centre that hops or tunnels between like distortions shows their average, and one on another of the host's sites may differ.", "approximate_point_group": "Cs", "shells": [{"nucleus": "¹³C", "count": 1, "role": "the defect's own and the one with the most spin in HSE06", "caution": "Some of these results are doubtful; see the notes after them.", "place_Å": "0.83 0.83 0.45", "neighbours": "3 Si at 1.79 to 1.82 Å", "spin_on_each_atom": {"HSE06": 0.539, "DD-PBE0": 0.449, "r²SCAN": 0.509, "PBEsol": 0.214, "PBEsol on the mesh": 0.376}, "spin_in_its_sphere_in_HSE06": {"s": 0.016, "p": 0.27}, "isotropic_a_MHz": {"HSE06": 49.9, "DD-PBE0": 35.1, "r²SCAN": 87.5, "PBEsol": 15.4, "PBEsol on the mesh": 28.3}, "core's_part_of_a_in_HSE06_MHz": -56.1, "axial_b_MHz": {"HSE06": 47.6, "DD-PBE0": 40.2, "r²SCAN": 46.8, "PBEsol": 18.6, "PBEsol on the mesh": 33.0}, "principal_values_in_HSE06_MHz": [145, 2.76, 1.93], "axis_of_b_in_HSE06": "0.71 -0.71 0.00", "notes_on_the_results": {"caution": ["Between the one k-point and the mesh, PBEsol differs by over a third in this shell's largest hyperfine coupling, so every method is rough there."]}}, {"nucleus": "¹⁷O", "count": 1, "role": "the defect's own", "place_Å": "-0.83 -0.83 -0.45", "from_the_nearest_atom_with_the_most_spin_Å": 2.53, "neighbours": "3 Si at 1.77 to 1.84 Å", "spin_on_each_atom": {"HSE06": -0.001, "DD-PBE0": 0.0, "r²SCAN": -0.001, "PBEsol": 0.001, "PBEsol on the mesh": 0.001}, "spin_in_its_sphere_in_HSE06": {"p": -0.003}, "isotropic_a_MHz": {"HSE06": 3.13, "DD-PBE0": 2.27, "r²SCAN": 3.08, "PBEsol": 1.18, "PBEsol on the mesh": 1.9}, "core's_part_of_a_in_HSE06_MHz": -0.45, "axial_b_MHz": {"HSE06": 0.39, "DD-PBE0": 0.3, "r²SCAN": 0.38, "PBEsol": 0.12, "PBEsol on the mesh": 0.14}, "principal_values_in_HSE06_MHz": [3.9, 3.1, 2.38], "quadrupole_coupling_eQVzz/h_MHz": {"HSE06": 6.08, "DD-PBE0": 5.91, "r²SCAN": 5.9, "PBEsol": 5.66, "PBEsol on the mesh": 5.72}, "η_in_HSE06": 0.39}, {"nucleus": "²⁹Si", "count": 2, "caution": "Some of these results are doubtful; see the notes after them.", "place_Å": "2.07 -0.82 -2.23", "from_the_nearest_atom_with_the_most_spin_Å": 3.38, "neighbours": "4 Si at 2.32 to 2.36 Å", "spin_on_each_atom": {"HSE06": 0.041, "DD-PBE0": 0.038, "r²SCAN": 0.04, "PBEsol": 0.018, "PBEsol on the mesh": 0.04}, "spin_in_its_sphere_in_HSE06": {"s": 0.005, "p": 0.017, "d": 0.001}, "isotropic_a_MHz": {"HSE06": -42.4, "DD-PBE0": -41.8, "r²SCAN": -46.4, "PBEsol": -29.0, "PBEsol on the mesh": -39.8}, "axial_b_MHz": {"HSE06": -5.73, "DD-PBE0": -5.04, "r²SCAN": -5.33, "PBEsol": -1.93, "PBEsol on the mesh": -5.37}, "principal_values_in_HSE06_MHz": [-53.8, -36.9, -36.4], "axis_of_b_in_HSE06": "-0.52 0.50 0.70", "notes_on_the_results": {"caution": ["Between the one k-point and the mesh, PBEsol differs by over a third in this shell's largest hyperfine coupling, so every method is rough there."]}}, {"nucleus": "²⁹Si", "count": 2, "caution": "Some of these results are doubtful; see the notes after them.", "place_Å": "-0.34 -0.34 1.18", "from_the_nearest_atom_with_the_most_spin_Å": 1.82, "neighbours": "1 O at 1.77 Å, 1 C at 1.82 Å and 3 Si at 2.32 to 2.59 Å", "spin_on_each_atom": {"HSE06": 0.013, "DD-PBE0": 0.017, "r²SCAN": 0.009, "PBEsol": 0.013, "PBEsol on the mesh": 0.021}, "spin_in_its_sphere_in_HSE06": {"s": -0.004, "p": -0.011, "d": 0.015}, "isotropic_a_MHz": {"HSE06": 40.0, "DD-PBE0": 29.4, "r²SCAN": 34.5, "PBEsol": 11.5, "PBEsol on the mesh": 20.4}, "axial_b_MHz": {"HSE06": 0.91, "DD-PBE0": 0.45, "r²SCAN": 1.0, "PBEsol": -0.24, "PBEsol on the mesh": -0.18}, "principal_values_in_HSE06_MHz": [41.8, 39.9, 38.2], "notes_on_the_results": {"caution": ["Between the one k-point and the mesh, PBEsol differs by over a third in this shell's largest hyperfine coupling, so every method is rough there."]}}, {"nucleus": "²⁹Si", "count": 2, "place_Å": "3.49 0.67 2.16", "from_the_nearest_atom_with_the_most_spin_Å": 3.16, "neighbours": "4 Si at 2.33 to 2.36 Å", "spin_on_each_atom": {"HSE06": 0.038, "DD-PBE0": 0.039, "r²SCAN": 0.038, "PBEsol": 0.028, "PBEsol on the mesh": 0.036}, "spin_in_its_sphere_in_HSE06": {"s": 0.004, "p": 0.015, "d": 0.001}, "isotropic_a_MHz": {"HSE06": -31.9, "DD-PBE0": -27.2, "r²SCAN": -33.0, "PBEsol": -14.4, "PBEsol on the mesh": -23.0}, "axial_b_MHz": {"HSE06": -5.22, "DD-PBE0": -5.28, "r²SCAN": -5.21, "PBEsol": -3.76, "PBEsol on the mesh": -4.59}, "principal_values_in_HSE06_MHz": [-42.4, -27.2, -26.2], "axis_of_b_in_HSE06": "0.60 -0.56 0.58"}, {"nucleus": "²⁹Si", "count": 2, "caution": "Some of these results are doubtful; see the notes after them.", "place_Å": "-2.11 0.76 2.19", "from_the_nearest_atom_with_the_most_spin_Å": 3.42, "neighbours": "4 Si at 2.32 to 2.36 Å", "spin_on_each_atom": {"HSE06": 0.039, "DD-PBE0": 0.039, "r²SCAN": 0.04, "PBEsol": 0.026, "PBEsol on the mesh": 0.039}, "spin_in_its_sphere_in_HSE06": {"s": 0.003, "p": 0.016, "d": 0.001}, "isotropic_a_MHz": {"HSE06": -26.2, "DD-PBE0": -23.1, "r²SCAN": -28.2, "PBEsol": -11.7, "PBEsol on the mesh": -23.2}, "axial_b_MHz": {"HSE06": -5.37, "DD-PBE0": -5.46, "r²SCAN": -5.41, "PBEsol": -3.65, "PBEsol on the mesh": -5.19}, "principal_values_in_HSE06_MHz": [-36.9, -21.1, -20.6], "axis_of_b_in_HSE06": "0.60 -0.57 -0.56", "notes_on_the_results": {"caution": ["Between the one k-point and the mesh, PBEsol differs by over a third in this shell's largest hyperfine coupling, so every method is rough there."]}}, {"nucleus": "²⁹Si", "count": 1, "caution": "Some of these results are doubtful; see the notes after them.", "place_Å": "2.07 2.07 0.93", "from_the_nearest_atom_with_the_most_spin_Å": 1.81, "neighbours": "1 C at 1.81 Å and 3 Si at 2.34 to 2.39 Å", "spin_on_each_atom": {"HSE06": 0.017, "DD-PBE0": 0.024, "r²SCAN": 0.014, "PBEsol": 0.024, "PBEsol on the mesh": 0.029}, "spin_in_its_sphere_in_HSE06": {"s": -0.003, "p": -0.007, "d": 0.011}, "isotropic_a_MHz": {"HSE06": 30.0, "DD-PBE0": 22.3, "r²SCAN": 25.5, "PBEsol": 8.63, "PBEsol on the mesh": 14.2}, "axial_b_MHz": {"HSE06": -1.43, "DD-PBE0": -2.14, "r²SCAN": -1.56, "PBEsol": -2.44, "PBEsol on the mesh": -2.46}, "principal_values_in_HSE06_MHz": [32.6, 30.2, 27.1], "notes_on_the_results": {"caution": ["Between the one k-point and the mesh, PBEsol differs by over a third in this shell's largest hyperfine coupling, so every method is rough there."]}}, {"nucleus": "²⁹Si", "count": 2, "place_Å": "4.82 2.06 3.47", "from_the_nearest_atom_with_the_most_spin_Å": 5.15, "neighbours": "4 Si at 2.33 to 2.36 Å", "spin_on_each_atom": {"HSE06": 0.016, "DD-PBE0": 0.016, "r²SCAN": 0.017, "PBEsol": 0.013, "PBEsol on the mesh": 0.017}, "spin_in_its_sphere_in_HSE06": {"s": 0.001, "p": 0.006}, "isotropic_a_MHz": {"HSE06": -12.3, "DD-PBE0": -12.1, "r²SCAN": -13.5, "PBEsol": -7.78, "PBEsol on the mesh": -11.6}, "axial_b_MHz": {"HSE06": -1.98, "DD-PBE0": -2.03, "r²SCAN": -2.03, "PBEsol": -1.58, "PBEsol on the mesh": -2.24}, "principal_values_in_HSE06_MHz": [-16.3, -10.5, -10.2], "axis_of_b_in_HSE06": "0.67 0.46 0.58"}], "agreement_between_methods": {"about": "Each is against HSE06. The overlap is 1 − Σ|s − s′|/Σ(|s| + |s′|) over all atoms, and is 1 where their spins are the same. The counts and the mean are over the shells above that have a principal value of 5 MHz or more in HSE06, and the mean is of the changes' sizes, in the principal value whose axis lies nearest to that of HSE06's largest.", "DD-PBE0": {"overlap_of_the_atoms'_spins": 0.9, "shells_with_the_same_sign_of_a": "7 of 7", "same_strongest_shell": true, "mean_change_in_the_largest_principal_value_percent": 13}, "r²SCAN": {"overlap_of_the_atoms'_spins": 0.95, "shells_with_the_same_sign_of_a": "7 of 7", "same_strongest_shell": true, "mean_change_in_the_largest_principal_value_percent": 10}, "PBEsol": {"overlap_of_the_atoms'_spins": 0.56, "shells_with_the_same_sign_of_a": "7 of 7", "same_strongest_shell": true, "mean_change_in_the_largest_principal_value_percent": 53}}, "host_crystal": {"space_group": "Fd-3m", "primitive_cell_Å": ["0.0000 2.7221 -2.7221", "-2.7221 -2.7221 0.0000", "0.0000 2.7221 2.7221"], "supercell_matrix": [[-3, -6, -3], [-3, 0, 3], [-3, 0, -3]], "nearest_image_Å": 16.3}, "run_times": ["a rough start in PBEsol or PBEsol+U, an HSE06 relaxation, and the couplings in HSE06 and then in the three other methods, and in PBEsol on a mesh, in VASP (218 atoms): 6,498 s on 32 vCPUs (AMD EPYC)."]}